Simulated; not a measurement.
{"formula": "SrSiO3", "space_group": "C2/c", "property": "vacancy", "of": {"defect": "Sr vacancy", "site": ["Sr", "4c", 0.25, 0.25, 0], "charge": 0}, "method": {"name": "r²SCAN supercell, relaxed in a fixed cell", "program": "dft", "known_error": "In 25 pure metals the vacancy's energy was 0.3 eV from the measured one on average and up to 1.1 eV off, and five vacancies other than O's in compounds with a gap were 0.2 to 1.1 eV too low; no alloy or metallic compound was checked, and of magnetic compounds only two oxides, whose O vacancies were 0.3 and 0.9 eV too high."}, "notes": ["It is in a supercell of 90 atoms that repeats every 10.9 Å.", "In the compound the chemical potential of Sr is at most its element's, and wherever it is lower, the vacancy costs less by as much.", "Only the neutral defect was calculated, though in a crystal with a gap a charged one may cost less.", "An element's sites are numbered in the order in which the structure lists them.", "The remaining notes are on the crystal's structure and ground state.", "The gap in r²SCAN is typically 20 to 30% too narrow, by our tests."], "caution": "Some of these results are doubtful; see the notes after them.", "values": {"formation_energy_with_its_atom_put_in_its_element_eV": 11.62, "the_same_with_no_atom_moved_eV": 12.23, "element_as": "fcc Sr (space group Fm-3m, ferromagnetic in r²SCAN, unlike the real metal; the moments lower that metal by about 8 meV per Sr atom)", "change_of_net_moment_muB": 2.0}, "structure": {"cell": {"a": 12.346, "b": 7.152, "c": 10.892, "beta": 111.61}, "sites": [["Sr", "4c", 0.25, 0.25, 0], ["Sr", "8f", 0.0869, 0.2404, 0.4991], ["Si", "4e", 0, 0.8316, 0.25], ["Si", "8f", 0.1239, 0.4579, 0.2463], ["O", "4e", 0, 0.3686, 0.25], ["O", "8f", 0.0472, 0.0654, 0.8892], ["O", "8f", 0.1067, 0.3105, 0.7482], ["O", "8f", 0.127, 0.4079, 0.105], ["O", "8f", 0.2224, 0.4059, 0.3846]], "relaxed_in": "r²SCAN", "starting_structure": "a measured one from the Crystallography Open Database"}, "ground_state": {"method": "r²SCAN", "program": "dft", "energy_above_hull_meV_per_atom": 0, "magnetic_order": "none"}, "notes_on_the_results": {"notes": ["Of the sites that DFT relaxed, the cheapest is Sr1.", "Relaxing moves the nearest atoms: 8 O by between 0.02 Å inwards and 0.29 Å outwards.", "The crystal's gap in r²SCAN is 5.33 eV, and the vacancy leaves 2.0 empty states about 0.2 eV above the valence band.", "Many real oxides, nitrides and halides trap a hole on one or two anions beside a cation's vacancy, and a functional without exact exchange tends to spread it. So such a vacancy's empty levels may lie much deeper in the gap, and nothing here shows that it is a shallow acceptor.", "A learned potential (PET-OMat) gave DFT its first guesses, and found no other low minimum by pushing the atoms around this vacancy. Eight further starting structures for DFT had a new bond between two of the vacancy's anions. Those gave no clearly lower form. Also relaxed: Sr1 from a starting structure with bonded anions, 0.02 eV higher (its largest move is O's 0.29 Å); Sr2, 0.09 eV higher (its largest move is O's 0.27 Å); Sr1 from a starting structure with bonded anions, 2.31 eV higher (its largest move is O's 1.00 Å, its shortest new contact is O–O at 1.52 Å and its highest filled level lies about 0.4 eV above the valence band)."]}, "run_times": {"this_property": ["The learned potential PET-OMat, relaxations of a supercell with a vacancy (89 atoms, 2 defect positions): 3.9 min on 16 vCPUs (AMD EPYC).", "r²SCAN relaxation in a fixed cell, 20 runs (5 k-points): from 28 s (89 atoms, 5 steps) to 3.2 min (89 atoms, spin-polarised, 6 steps) on 16 vCPUs (Intel Xeon), summing to 34 min.", "r²SCAN single point, 41 runs (89 atoms, spin-polarised): from 28 s (5 k-points) to 6.2 min (18 k-points) on 16 vCPUs (Intel Xeon), summing to 56 min.", "r²SCAN single point, 2 runs (30 atoms): 13 s (54 k-points) and 26 s (15 k-points) on 4 vCPUs (AMD EPYC).", "Together these used 25 vCPU-hours.", "Its runs, timed or not, include those on the perfect crystal, but not any shared ones behind its element's energy."]}}